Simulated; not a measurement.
{"formula": "Co2Si", "space_group": "Pnma", "property": "relaxed structure and ground state", "method": {"name": "revPBE", "program": "dft", "in_general": "The crystal is relaxed with density functional theory in a plane-wave PAW code, using revPBE, a GGA functional, with spin. DFT starts from a learned potential's guess (PET-MAD or PET-OMat) where that lies near the starting structure, and from the starting structure too where the guess goes far. A few collinear magnetic orders are tried wherever a moment survives, and the relaxation keeps the starting symmetry unless such an order lowers it. All this is at 0 K, for perfectly ordered crystals, without zero-point energy, spin–orbit coupling, a Hubbard U or long-range dispersion forces."}, "structure": {"cell": {"a": 4.918, "b": 3.733, "c": 7.07}, "sites": [["Co", "4c", 0.0352, 0.25, 0.2173], ["Co", "4c", 0.1733, 0.25, 0.5641], ["Si", "4c", 0.2035, 0.25, 0.8941]], "relaxed_in": "revPBE", "starting_structure": "a measured one from the Crystallography Open Database", "before_relaxation": {"space_group": "Pnma", "cell": {"a": 4.918, "b": 3.738, "c": 7.109}, "sites": [["Co", "4c", 0.038, 0.25, 0.218], ["Co", "4c", 0.174, 0.25, 0.562], ["Si", "4c", 0.202, 0.25, 0.889]]}}, "values": {"volume_Å3_per_atom": 10.82, "density_g_per_cm3": 7.47, "formation_energy_eV_per_atom": -0.41, "band_gap_eV": 0.0, "magnetic_order": "ferromagnetic", "net_spin_moment_μB_per_formula_unit": 0.79, "largest_atomic_spin_moment_μB": 0.56}, "measured": ["Measured at an unlisted temperature: a = 4.918 Å, b = 3.738 Å and c = 7.109 Å (Wyckoff, Crystal Structures, volume 1, 1963; COD 9009209). The relaxed volume is 0.7% smaller. In the measured cell, the relaxed fractional coordinates put every atom within 0.04 Å of its measured place."], "notes_on_the_results": {"notes": ["Relaxed Co₂Si: space group Pnma, 12 atoms in the primitive cell, 10.82 Å³ per atom, 7.47 g/cm³", "Neighbours: Co1 has 5 Si (2 at 2.34, 1 at 2.43 and 2 at 2.59 Å) and 8 Co at 2.50 to 2.67 Å. Co2 has 5 Si (4 at 2.30 to 2.34 and 1 at 2.62 Å) and 8 Co at 2.54 to 2.69 Å. Si has 10 Co at 2.30 to 2.62 Å. The shortest Si–Si distance is 3.12 Å.", "Formation energy: −0.410 eV per atom, from ferromagnetic hcp Co (space group P6_3/mmc) and Si (space group Fd-3m).", "Magnetism: ferromagnetic, with a net moment of 0.79 μB per formula unit (μ₀M = 0.283 T). The moments within atomic spheres, whose radii are about 0.4 of each atom's shortest bond and so grow with it, are Co1 0.56, Co2 0.32 μB. DFT often gives a metal weak moments that the real one lacks, so these may not be real.", "This is the lowest state found from 17 collinear starts. On the structure relaxed from parallel spins, rougher runs with fewer k-points give the states these energies in meV per Co, by the share of Co1–Co1 pairs that are opposed: parallel, 0; half at 3.61 Å and none at 7.05 Å (0.4 μB on only half of the Co), +6.1; half at 3.61 Å and all at 7.05 Å (0.3 μB on only half of the Co), +6.7; no moments, +8.0. With each relaxed and with the full k-points, the best other state lies 5.4 meV per Co higher.", "Band gap (revPBE): none, so it is a metal. The density of states at the Fermi level, averaged over about 0.1 eV, is 0.93 per eV per atom. Its spin polarisation is 21%, in favour of the minority spin."]}, "run_times": {"this_calculation": ["revPBE single point, 4 runs (12 atoms): from 7 s (240 k-points, light settings) to 34 s (240 k-points, spin-polarised, light settings) on 4 vCPUs, summing to 59 s.", "revPBE single point, 11 runs (spin-polarised): from 7 s (24 atoms, 120 k-points, light settings) to 51 s (24 atoms, 350 k-points) on 16 vCPUs, summing to 2.8 min.", "revPBE relaxation (12 atoms, 320 k-points, spin-polarised, 6 steps): 20 s on 16 vCPUs (Intel Xeon).", "revPBE single point, 7 runs (12 atoms, 240 k-points, spin-polarised, light settings): 31 s to 7.0 min each on 4 vCPUs, summing to 21 min.", "revPBE single point, 6 runs (12 atoms, 240 k-points, spin-polarised, light settings): 43 s to 2.3 min each on 16 vCPUs, summing to 7.3 min.", "revPBE relaxation (24 atoms, 144 k-points, spin-polarised, 5 steps): 6.0 min on 16 vCPUs (Intel Xeon).", "revPBE single point with band energies (12 atoms, 700 k-points, bands at 294 k-points, spin-polarised): 56 s on 16 vCPUs (Intel Xeon).", "Together these used 6.1 vCPU-hours."]}}